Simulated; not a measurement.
{"formula": "LiZnPO4", "space_group": "Cc", "property": "relaxed structure and ground state", "method": {"name": "PBE", "program": "dft", "in_general": "The crystal is relaxed with density functional theory in a plane-wave PAW code, using PBE, a GGA functional, with spin. DFT starts from a learned potential's guess (PET-MAD or PET-OMat) where that lies near the starting structure, and from the starting structure too where the guess goes far. A few collinear magnetic orders are tried wherever a moment survives, and the relaxation keeps the starting symmetry unless such an order lowers it. All this is at 0 K, for perfectly ordered crystals, without zero-point energy, spin–orbit coupling, a Hubbard U or long-range dispersion forces."}, "structure": {"cell": {"a": 17.487, "b": 9.881, "c": 17.378, "beta": 111.01}, "sites": [["Li", "4a", 0, 0.0282, 0], ["Li", "4a", 0.0272, 0.4429, 0.4981], ["Li", "4a", 0.0335, 0.3165, 0.7479], ["Li", "4a", 0.0646, 0.2148, 0.2497], ["Li", "4a", 0.2464, 0.2809, 0.998], ["Li", "4a", 0.2805, 0.1963, 0.4986], ["Li", "4a", 0.284, 0.067, 0.7486], ["Li", "4a", 0.314, 0.4639, 0.2495], ["Zn", "4a", 0.1221, 0.2167, 0.6228], ["Zn", "4a", 0.1536, 0.313, 0.1232], ["Zn", "4a", 0.1597, 0.4416, 0.3733], ["Zn", "4a", 0.1844, 0.0299, 0.8723], ["Zn", "4a", 0.3726, 0.0324, 0.1225], ["Zn", "4a", 0.4028, 0.4345, 0.6236], ["Zn", "4a", 0.4073, 0.3055, 0.873], ["Zn", "4a", 0.4375, 0.2182, 0.3735], ["P", "4a", 0.1902, 0.0281, 0.0607], ["P", "4a", 0.2166, 0.4423, 0.5618], ["P", "4a", 0.2185, 0.3069, 0.8103], ["P", "4a", 0.2477, 0.2196, 0.3117], ["P", "4a", 0.438, 0.2793, 0.0605], ["P", "4a", 0.4683, 0.1929, 0.5623], ["P", "4a", 0.4705, 0.0574, 0.8102], ["P", "4a", 0.4958, 0.4711, 0.3118], ["O", "4a", 0.0084, 0.1843, 0.8244], ["O", "4a", 0.0161, 0.2544, 0.6368], ["O", "4a", 0.0439, 0.4002, 0.077], ["O", "4a", 0.0492, 0.3568, 0.3255], ["O", "4a", 0.0734, 0.0322, 0.3012], ["O", "4a", 0.1135, 0.0359, 0.5715], ["O", "4a", 0.139, 0.3548, 0.5486], ["O", "4a", 0.145, 0.405, 0.7944], ["O", "4a", 0.17, 0.2541, 0.2353], ["O", "4a", 0.1757, 0.1832, 0.047], ["O", "4a", 0.1998, 0.4693, 0.983], ["O", "4a", 0.2077, 0.0335, 0.4862], ["O", "4a", 0.2027, 0.2109, 0.7351], ["O", "4a", 0.2289, 0.2158, 0.8868], ["O", "4a", 0.2344, 0.4604, 0.1367], ["O", "4a", 0.2339, 0.2828, 0.3881], ["O", "4a", 0.2581, 0.064, 0.3245], ["O", "4a", 0.2673, -0.0018, 0.1388], ["O", "4a", 0.2925, 0.3497, 0.5767], ["O", "4a", 0.2978, 0.3916, 0.8261], ["O", "4a", 0.3256, 0.2781, 0.3003], ["O", "4a", 0.3618, 0.2156, 0.0722], ["O", "4a", 0.3904, 0.1052, 0.5476], ["O", "4a", 0.3961, 0.1537, 0.7946], ["O", "4a", 0.4185, 0.4965, 0.7347], ["O", "4a", 0.4256, 0.4349, 0.0483], ["O", "4a", 0.4522, 0.2206, 0.9833], ["O", "4a", 0.4539, 0.0387, 0.235], ["O", "4a", 0.4542, 0.2851, 0.4856], ["O", "4a", 0.4834, 0.0327, 0.3878], ["O", "4a", 0.4797, 0.4666, 0.8871], ["O", "4a", 0.4844, 0.2879, 0.6381]], "relaxed_in": "PBE", "starting_structure": "a measured one from the Crystallography Open Database", "before_relaxation": {"space_group": "Cc", "cell": {"a": 17.266, "b": 9.738, "c": 17.092, "beta": 111.03}, "sites": [["Li", "4a", 0, 0.031, 0], ["Li", "4a", 0.0293, 0.44, 0.4989], ["Li", "4a", 0.0356, 0.319, 0.7464], ["Li", "4a", 0.0679, 0.215, 0.2484], ["Li", "4a", 0.2471, 0.285, 0.9992], ["Li", "4a", 0.2838, 0.191, 0.4938], ["Li", "4a", 0.2854, 0.071, 0.7476], ["Li", "4a", 0.3157, 0.46, 0.2483], ["Zn", "4a", 0.1221, 0.2136, 0.6281], ["Zn", "4a", 0.1544, 0.3172, 0.1271], ["Zn", "4a", 0.1615, 0.4375, 0.3762], ["Zn", "4a", 0.187, 0.0344, 0.8756], ["Zn", "4a", 0.3726, 0.036, 0.1266], ["Zn", "4a", 0.4036, 0.4303, 0.6276], ["Zn", "4a", 0.4088, 0.3107, 0.8759], ["Zn", "4a", 0.4402, 0.2149, 0.3765], ["P", "4a", 0.1895, 0.0307, 0.0626], ["P", "4a", 0.2177, 0.4367, 0.5641], ["P", "4a", 0.2205, 0.3113, 0.8123], ["P", "4a", 0.2504, 0.2164, 0.3139], ["P", "4a", 0.4376, 0.283, 0.0622], ["P", "4a", 0.4686, 0.188, 0.5646], ["P", "4a", 0.4713, 0.0624, 0.8121], ["P", "4a", 0.4988, 0.4687, 0.3136], ["O", "4a", 0.0114, 0.1869, 0.8271], ["O", "4a", 0.0153, 0.2495, 0.6387], ["O", "4a", 0.0448, 0.4043, 0.0798], ["O", "4a", 0.0503, 0.352, 0.3279], ["O", "4a", 0.0768, 0.0291, 0.3028], ["O", "4a", 0.1136, 0.0322, 0.5742], ["O", "4a", 0.1401, 0.3489, 0.5498], ["O", "4a", 0.1464, 0.4101, 0.7956], ["O", "4a", 0.1727, 0.2503, 0.2373], ["O", "4a", 0.1744, 0.1859, 0.0493], ["O", "4a", 0.2001, 0.472, 0.9823], ["O", "4a", 0.2051, 0.033, 0.4848], ["O", "4a", 0.2047, 0.2149, 0.737], ["O", "4a", 0.2314, 0.217, 0.8909], ["O", "4a", 0.2351, 0.465, 0.1395], ["O", "4a", 0.2383, 0.283, 0.3922], ["O", "4a", 0.2611, 0.0607, 0.3275], ["O", "4a", 0.2669, 0.0009, 0.141], ["O", "4a", 0.2934, 0.3449, 0.5796], ["O", "4a", 0.2993, 0.397, 0.8293], ["O", "4a", 0.328, 0.2743, 0.3016], ["O", "4a", 0.361, 0.2195, 0.0747], ["O", "4a", 0.391, 0.1002, 0.5491], ["O", "4a", 0.3967, 0.1595, 0.7953], ["O", "4a", 0.4207, 0.4997, 0.7369], ["O", "4a", 0.4252, 0.4388, 0.0495], ["O", "4a", 0.453, 0.226, 0.9884], ["O", "4a", 0.4561, 0.0346, 0.237], ["O", "4a", 0.4561, 0.277, 0.4912], ["O", "4a", 0.4825, 0.024, 0.3884], ["O", "4a", 0.4821, 0.473, 0.888], ["O", "4a", 0.4835, 0.2826, 0.6402]]}}, "values": {"volume_Å3_per_atom": 12.51, "density_g_per_cm3": 3.17, "formation_energy_eV_per_atom": -2.138, "band_gap_eV": 4.22, "least_direct_gap_eV": 4.25, "magnetic_order": "none"}, "measured": ["The calculation began from the structure of COD 1529902 (Comptes Rendus Hebdomadaires des Seances de l'Academie des Sciences, Serie C, Sciences Chimiques (1966-) 309 199 1989)."], "notes_on_the_results": {"notes": ["Relaxed LiZnPO₄: space group Cc, 112 atoms in the primitive cell, 12.51 Å³ per atom, 3.17 g/cm³", "Neighbours: Li1, Li2, Li5 and Li6 have 4 O at 1.96 to 2.07 Å [LiO₄, with angles of 99 to 129°]. Li3, Li4, Li7 and Li8 have 4 O at 1.93 to 2.04 Å [LiO₄ tetrahedron, angles 103 to 117°]. Zn1, Zn2, Zn3, Zn4, Zn5, Zn6, Zn7 and Zn8 have 4 O at 1.95 to 2.00 Å [ZnO₄ tetrahedron, angles 100 to 128°]. P1, P2, P3, P4, P5, P6, P7 and P8 have 4 O at 1.55 to 1.56 Å. O1, O2, O3, O4, O5, O6, O7, O8, O9, O10, O11, O12, O13, O14, O15, O16, O17, O18, O19, O20, O21, O22, O23, O24, O25, O26, O27, O28, O29, O30, O31 and O32 have 1 P at 1.55 to 1.56 Å, 1 Zn at 1.95 to 2.00 Å and 1 Li at 1.93 to 2.07 Å. The shortest Li–Zn distance is 3.13 Å.", "Formation energy: −2.138 eV per atom, from bcc Li (space group Im-3m), hcp Zn (space group P6_3/mmc), black P (space group Cmce; measured enthalpies usually start from red P or else from white P, which lies higher) and O₂ molecules.", "Magnetism: no moments survive from a start with parallel spins.", "Band gap (PBE): 4.22 eV, indirect, from a point near k = (0, 0.41, 0) to Γ. At their nearest, the two edges' k-points lie 0.26 Å⁻¹ apart. The least direct gap is 4.25 eV, at Γ. Here k is in the reciprocal axes of the conventional cell."]}, "run_times": {"this_calculation": ["The learned potential PET-MAD, first guess at the structure, which DFT may not use (112 atoms): 46 s on 4 vCPUs (AMD EPYC).", "PBE single point, 2 runs (112 atoms): 72 s (30 k-points) and 82 s (15 k-points, spin-polarised) on 16 vCPUs (Intel Xeon).", "PBE relaxation (112 atoms, 15 k-points, 6 steps): 54 s on 16 vCPUs (AMD EPYC).", "PBE single point with band energies, 2 runs (112 atoms, 9 k-points): 51 s (bands at 13 k-points) and 1.9 min (bands at 32 k-points) on 16 vCPUs.", "Together these used 1.7 vCPU-hours."]}}